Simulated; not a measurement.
{"formula": "Ba6ZnCo5Si6O24", "space_group": "P1", "property": "magnetic ground state among collinear orders", "method": {"name": "r²SCAN+U (U = 2.3 eV on Co)", "program": "dft", "known_error": "On oxides and halides with a U in our tests, it told rightly whether a magnet has a net moment or is an antiferromagnet in 158 of 184, missed measured ordered moments by 0.3 μB on average, and gave an order to 10 of 11 that really have none. Its competing phases and elements may have used any of our builds. Put on one zero, their energies agreed within 0.13 meV per atom in nine of ten, but about one magnetic run in fifty ended in another state."}, "notes": ["The moments are spins alone, and a site's is that within a sphere whose radius is about 0.4 of its atom's shortest bond.", "A label such as Co1 counts that element's sites, in the structure's order.", "In our tests on oxides, the gap in r²SCAN with a U missed measured ones by 0.5 eV on average, and was about as often too wide as too narrow."], "caution": "Some of these results are doubtful; see the notes after them.", "structure": {"cell": {"a": 8.691, "b": 9.121, "c": 9.127, "alpha": 60.12, "beta": 89.98, "gamma": 90}, "sites": [["Ba", "1a", 0, 0, 0], ["Ba", "1a", 0.005, 0.3318, 0.3386], ["Ba", "1a", 0.0369, 0.6652, 0.6716], ["Ba", "1a", 0.5002, 0.332, 0.3358], ["Ba", "1a", 0.505, -0.0009, 0.0047], ["Ba", "1a", 0.5365, 0.6626, 0.6725], ["Zn", "1a", 0.3146, 0.3355, 0.9891], ["Co", "1a", 0.3155, 0.679, 0.3422], ["Co", "1a", 0.3171, 0.9796, 0.6835], ["Co", "1a", 0.8142, 0.3507, 0.6583], ["Co", "1a", 0.8163, 0.6527, 0.9999], ["Co", "1a", 0.8166, 0.993, 0.3568], ["Si", "1a", 0.2125, 0.0061, 0.3427], ["Si", "1a", 0.2133, 0.651, 0.0124], ["Si", "1a", 0.2144, 0.3363, 0.6595], ["Si", "1a", 0.7142, 0.3235, 1.0017], ["Si", "1a", 0.713, 0.6786, 0.3301], ["Si", "1a", 0.7122, 0.9928, 0.6851], ["O", "1a", 0.0346, 0.3847, 0.6042], ["O", "1a", 0.0348, 0.5921, 0.0194], ["O", "1a", 0.0352, 0.0115, 0.3995], ["O", "1a", 0.2267, 0.8569, 0.9108], ["O", "1a", 0.2235, 0.9058, 0.2366], ["O", "1a", 0.2304, 0.2321, 0.8652], ["O", "1a", 0.2734, 0.2232, 0.5771], ["O", "1a", 0.2699, 0.202, 0.2293], ["O", "1a", 0.272, 0.5695, 0.2074], ["O", "1a", 0.3061, 0.5767, 0.9074], ["O", "1a", 0.3063, 0.5156, 0.5847], ["O", "1a", 0.3095, 0.9017, 0.5184], ["O", "1a", 0.5346, 0.7378, 0.3242], ["O", "1a", 0.535, 0.9341, 0.746], ["O", "1a", 0.5348, 0.3152, 0.9537], ["O", "1a", 0.7248, 0.0979, 0.4792], ["O", "1a", 0.7291, 0.4239, 0.1075], ["O", "1a", 0.7262, 0.4726, 0.43], ["O", "1a", 0.7657, 0.1082, 0.767], ["O", "1a", 0.7752, 0.129, 0.1128], ["O", "1a", 0.7714, 0.7617, 0.1347], ["O", "1a", 0.8075, 0.7499, 0.4364], ["O", "1a", 0.8054, 0.4304, 0.8221], ["O", "1a", 0.8115, 0.8183, 0.7578]], "relaxed_in": "r²SCAN+U (U = 2.3 eV on Co)", "starting_structure": "a calculated one from the Alexandria database"}, "values": {"magnetic_order": "ferrimagnetic", "kind_of_order_is_decided_in_this_method": false, "net_moment_μB_per_formula_unit": 3.0, "magnetisation_T": 0.056, "site_moments_μB": {"Co1": -2.49, "Co2": 2.49, "Co3": -2.49, "Co4": 2.49, "Co5": 2.49, "O1": -0.04, "O2": 0.04, "O3": 0.04, "O4": 0.04, "O5": -0.03, "O7": 0.04, "O9": -0.03, "O11": -0.04, "O12": 0.04, "O13": -0.04, "O14": 0.05, "O16": 0.04, "O17": 0.03, "O18": -0.03, "O19": -0.03, "O20": 0.04, "O21": 0.03, "O22": 0.04, "O23": -0.03, "O24": 0.04}, "list_of_orders": [{"order": "spins opposed in all of the Co1–Co2 pairs at 5.07 Å, all of the Co3–Co5 pairs at 5.08 Å, none of the Co3–Co4 pairs at 5.08 Å and all of the Co3–Co5 pairs at 5.21 Å", "energy_meV_per_magnetic_atom": -1.3}, {"order": "spins opposed in all of the Co1–Co2 pairs at 5.07 Å, none of the Co3–Co5 pairs at 5.08 Å, all of the Co3–Co4 pairs at 5.08 Å and all of the Co3–Co5 pairs at 5.21 Å", "energy_meV_per_magnetic_atom": -1.3}, {"order": "spins opposed in all of the Co1–Co2 pairs at 5.07 Å, all of the Co3–Co5 pairs at 5.08 Å, all of the Co3–Co4 pairs at 5.08 Å and none of the Co3–Co5 pairs at 5.21 Å", "energy_meV_per_magnetic_atom": -1.3}, {"order": "the ground state's order (spins opposed in all of the Co1–Co2 pairs at 5.07 Å, all of the Co3–Co5 pairs at 5.08 Å, all of the Co3–Co4 pairs at 5.08 Å and all of the Co3–Co5 pairs at 5.21 Å)", "energy_meV_per_magnetic_atom": -1.3}, {"order": "parallel spins", "energy_meV_per_magnetic_atom": 0}]}, "ground_state": {"method": "r²SCAN+U", "program": "dft", "energy_above_hull_meV_per_atom": 16}, "notes_on_the_results": {"notes": ["By their coarse meshes of k-points, the list's energies can be several meV off.", "The magnetic order is undecided, since the lowest states are too close to rank with confidence. One of them has opposed spins and no net moment, and the values are for another. Spins are opposed in all of the Co1–Co2 pairs at 5.07 Å and in all of the Co3–Co5 pairs at 5.08 Å.", "This is the lowest state found from 40 collinear starts. The list's distances and energies, per Co, are from rougher runs with fewer k-points, on the structure relaxed from parallel spins. With the full k-points, and relaxed only where that promised a gain, this state lies 1.3 meV per Co below parallel spins. Relaxing this order promised next to no gain, so its structure is the one to which the parallel start relaxed. In the rougher runs, an opposed order at −1.0 meV per Co has a gap in r²SCAN+U that is 0.10 eV wider than parallel spins'. The list leaves out further states, from −1.3 up.", "The electrons with a U may settle in several states, and this is the lowest that a search found in this cell."]}}